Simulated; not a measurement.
{"step": "SiC* → C* + Si*", "face": "NiSi₂(111)", "about": "Part of a survey of atoms and small clusters of C, B, Si and P, some with N or O, which a precursor or co-reactant might leave in the thermal atomic layer deposition of NiSi2 on itself. The slab was cut from the crystal at rev-vdW-DF2's lattice (a = 5.437 Å), and is 10.9 Å thick, with its lowest 50% of atoms held and Si outermost. In rev-vdW-DF2 it had the lowest surface energy of 18 endings of 9 low-index faces that aren't polar, each in its smallest cell, at chemical potentials midway between those of the film's equilibria with its two neighbouring solids. In rev-vdW-DF2's tests of this slab with Cl, CO and an adatom, a finer k-mesh than the energies' moved an energy of adsorption by up to 0.02 eV (2.5%), a wider cell (where the site was the same) by 0.009 eV (1.1%), and more held layers by 0.01 eV (1.2%), where the percentages are of those energies' mean size.", "method": "Plane-wave PAW DFT in our DFT code. rev-vdW-DF2 made the structures and vibrations, from starts that learned potentials proposed, and r²SCAN+rVV10, optB88-vdW and RPBE are single points on those structures. optB88-vdW is close kin to rev-vdW-DF2, so their agreement shows little, and RPBE has no dispersion, so it binds large fragments too weakly. A star marks what is adsorbed. Each fragment is alone in its cell on a clean face, where a film that grows is crowded and rough. Energies are electronic, with no zero-point energy unless they say so. The slab is Ni36Si72, with its lowest 54 atoms held, in a cell of 1.15 nm² by 25 Å, with a dipole correction. Its k-mesh is 2×2 shifted for structures and 3×3 shifted for energies, which are extrapolated from a Gaussian smearing of 0.2 eV. Each energy had a search for lower electronic states. rev-vdW-DF2's also tested for a magnet, and the other methods have spin only where it found one. Wavenumbers are with the slab held still, so by the reduced mass the stretch of a bond to one of its atoms is too low, by up to about half where that atom is much the lighter. Reactants and products are each at their lowest found, and apart, from runs that aren't among those timed here. Atoms count as bonded within 1.22 times the sum of their covalent radii plus 0.1 Å, and hollows of different stacking aren't told apart.", "search": "The learned potential PET-MAD began 18 scans and 40 guesses with the bonds half made, and refined the lowest, which it also tried at 24 other places. Another learned potential climbed from 32 copies of the lowest tops. DFT tried 2 of the lowest paths, and a lower one may exist. Moves between sites and conformers are taken to be faster than the step. One calculator jumped between all these structures, which is the likely cause of any warning on its trajectory's energy.", "known_errors": ["Against 15 barriers of small molecules on Ru, Rh, Ir and NiAl, derived from measurements (three are those of functionals that match molecular beams, one of them RPBE), the mean absolute error was 0.41 eV (46% of the mean size) in rev-vdW-DF2, 0.50 (55%) in r²SCAN+rVV10, 0.35 (39%) in optB88-vdW and 0.16 (18%) in RPBE. On average rev-vdW-DF2 put the 7 from the gas 0.56 eV (77%) too low, the 5 splittings on the surface 0.29 eV (31%) too low and the 3 recombinations 0.28 eV (22%) too high. In rev-vdW-DF2, 29 differences between them of over 0.2 eV (0.87 on average) were 58% off, and 86% had the right sign. So rev-vdW-DF2 missed our pass mark (0.2 eV and 25%, with differences under 50% off and 85% right in sign). RPBE met it. Trends between faces are barely tested. No measured case had a halogen, a precursor or a large ligand, or was on Mo or a silicide.", "No measured case had B, Si, P, a bare cluster or a C–C scission, and the error in an energy of formation grows with each atom.", "A random 162 steps were searched again on PET-MAD alone, about three times as hard and from another seed. In rev-vdW-DF2 its top was over 0.1 eV lower (about 14% of a typical barrier) in 24, and that much higher in 11. Only 10 of the lower ones were converged saddles that lead to the products, and those were at most 0.5 eV lower.", "As a test of the program alone, VASP made r²SCAN+rVV10 single points on the same structures for 1099 steps of smaller fragments without spin. Its barriers differed from our DFT code's by a mean 0.004 eV (0.6% of their mean size), and by at most 0.03."], "outcome": "The top is a saddle that was converged on DFT's forces, with a negative curvature along its mode. DFT relaxations from its two sides gave the structures before and after it. Those could stop at 0.05 eV/Å, so either may be a shelf and no true minimum.", "top_above_the_reactants_eV": {"rev-vdW-DF2": 0.91, "r²SCAN+rVV10": 1.09, "optB88-vdW": 0.91, "RPBE": 0.99, "range": "0.18 eV, 18% of their mean size (0.18 eV without RPBE)"}, "reaction_energy_eV": {"rev-vdW-DF2": 0.21, "r²SCAN+rVV10": 0.53, "optB88-vdW": 0.1, "RPBE": 0.01, "range": "0.52 eV, 245% of their mean size (0.43 eV without RPBE)", "signs": "too near zero to tell"}, "rates": {"about": "By transition-state theory, at kT/h over the highest in free energy of the top and the two sides, with no tunnelling, diffusion or count of equivalent paths. Where two fragments meet, a constant is per site, and is to be multiplied by both coverages. The adsorbate's atoms vibrate harmonically on a rigid slab, with imaginary modes and those under 50 cm⁻¹ raised to that, which understates the entropy of what is loosely bound.", "°C": [200, 300, 400], "forward": {"rev-vdW-DF2_zero_point_change_to_the_top_eV": -0.02, "rev-vdW-DF2_prefactor_over_the_top_at_300_°C_per_s": "3.4e+12", "log10_rate_constant_per_s": {"rev-vdW-DF2": [3.0, 4.7, 5.9], "r²SCAN+rVV10": [1.1, 3.1, 4.6], "optB88-vdW": [3.0, 4.7, 5.9], "RPBE": [2.2, 4.0, 5.3], "range": [1.9, 1.6, 1.3], "range_without_RPBE": [1.9, 1.6, 1.3]}}, "backward": {"rev-vdW-DF2_zero_point_change_to_the_top_eV": -0.01, "rev-vdW-DF2_prefactor_over_the_top_at_300_°C_per_s": "7.4e+12", "log10_rate_constant_per_s": {"rev-vdW-DF2": [5.5, 6.8, 7.8], "r²SCAN+rVV10": [7.1, 8.1, 8.8], "optB88-vdW": [4.3, 5.8, 6.9], "RPBE": [2.6, 4.4, 5.7], "range": [4.5, 3.7, 3.1], "range_without_RPBE": [2.8, 2.3, 1.9]}}}, "in_rev-vdW-DF2": {"apart": {"SiC*": "C to 1 Ni and 1 Si; Si to 1 Ni and 2 Si", "C*": "C to 1 Ni and 3 Si", "Si*": "Si to 1 Ni and 3 Si"}, "along_the_path": {"before": {"eV_against_the_top_on_the_structures_mesh": -0.5, "parting_C1–Si2_Å": 1.9, "bonded": "C to 2 Ni and 2 Si; Si to 1 Ni and 2 Si"}, "top": {"eV_against_the_top_on_the_structures_mesh": 0.0, "parting_C1–Si2_Å": 2.56, "bonded": "C to 2 Ni and 2 Si; Si to 1 Ni and 3 Si"}, "after": {"eV_against_the_top_on_the_structures_mesh": -0.3, "parting_C1–Si2_Å": 3.46, "bonded": "C to 2 Ni and 3 Si; Si to 1 Ni and 3 Si"}}, "at_the_top": {"bonds_to_the_slab_Å": {"C1–Si(s)": [1.78, 1.88], "C1–Ni(s)": [2.03, 2.04], "Si2–Si(s)": [2.46, 2.56, 2.58], "Si2–Ni(s)": [2.46]}, "bader_charge_e": -1.63, "bader_charges_e": {"C1": -1.83, "Si2": 0.2}, "work_function_eV": {"clean": 4.74, "with_it": 4.8}, "d_band_centre_of_the_bonded_atoms_when_clean_eV": -2.67, "largest_move_of_a_slab_atom_Å": 0.95, "wavenumbers_cm-1": "128i 206 213 262 441 821", "structure_Å": "C1 0.00 0.00 -0.05; Si2 0.85 -1.78 1.57; Si(s) -1.11 -0.61 -1.44; Ni(s) -1.04 1.63 -0.68; Ni(s) 0.95 -1.61 -0.88; Si(s) 1.59 0.37 0.66; Si(s) 2.78 -2.75 0.15; Si(s) -0.99 -2.76 0.09"}}, "notes_on_the_results": {"doubts": ["The top moves an atom of the slab by 0.95 Å, so it doesn't simply lie on the face as that was cut."]}, "run_times": ["a search for a fragment's poses with the learned potential PET-MAD (110 atoms): 306 s on 16 vCPUs (Intel Xeon).", "a search for a step's saddles with the learned potential PET-MAD (110 atoms): 1,970 s on 16 vCPUs (AMD EPYC).", "rev-vdW-DF2 search for a saddle and its ends in our DFT code, with the learned potential PET-MAD choosing the steps (110 atoms): 922 s on 16 vCPUs (AMD EPYC).", "rev-vdW-DF2 relaxation of a slab in our DFT code (108 atoms): 33 s on 16 vCPUs (AMD EPYC).", "rev-vdW-DF2 single point on a slab in our DFT code, with a search for lower electronic states, 3 runs (108 to 110 atoms): 17 to 307 s each on 16 vCPUs (AMD EPYC).", "r²SCAN+rVV10 single point on a slab in our DFT code, with a search for lower electronic states, 2 runs (108 to 110 atoms): 141 to 338 s each on 16 vCPUs (AMD EPYC, Intel Xeon).", "optB88-vdW single point on a slab in our DFT code, with a search for lower electronic states, 2 runs (108 to 110 atoms): 29 to 101 s each on 16 vCPUs (AMD EPYC, Intel Xeon).", "RPBE single point on a slab in our DFT code, with a search for lower electronic states, 2 runs (108 to 110 atoms): 36 to 122 s each on 16 vCPUs (AMD EPYC, Intel Xeon).", "searches for saddles and their ends with a learned potential, and not DFT (110 atoms): 7 s on one shared H100.", "rev-vdW-DF2 force constants of an adsorbate by finite differences in our DFT code (110 atoms): 202 s on 16 vCPUs (Intel Xeon)."]}